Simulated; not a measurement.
{"formula": "YAg3Ti4O12", "space_group": "Im-3", "property": "magnetic ordering temperature, exchange couplings and magnons", "method": {"name": "r²SCAN linear response, with a classical Monte Carlo", "program": "The DFT code and UppASD 6.0.2"}, "notes": ["These values belong to the calculated collinear order, which may well not be the real one, and another order would have others.", "The spins are turned slightly, with all the electrons free to relax, and the energy is mapped on E = −Σ J e·e over pairs of unit vectors, so a positive J favours parallel spins.", "The Curie–Weiss temperature is much rougher than an ordering temperature, and can have the wrong sign where couplings compete.", "A coupling's neighbours are the number of such pairs that an atom of its first site has, on average.", "The remaining notes are on the crystal's structure and ground state.", "Without a U, r²SCAN can turn an insulating oxide or halide with moments into a metal.", "r²SCAN can give a metal moments that are too large, or that the real one lacks, and can choose the wrong order."], "caution": "Some of these results are doubtful; see the notes after them.", "structure": {"cell": {"a": 7.594}, "sites": [["Ag", "6b", 0, 0.5, 0.5], ["Y", "2a", 0, 0, 0], ["Ti", "8c", 0.25, 0.25, 0.25], ["O", "24g", 0, 0.1917, 0.2805]], "relaxed_in": "r²SCAN", "starting_structure": "a calculated one from the Open Quantum Materials Database"}, "values": {"curie_temperature_K": 75, "mean_field_temperature_K": 90, "curie_weiss_temperature_K": 90, "model_keeps_the_order": true, "magnon_bandwidth_meV": 99, "mean_spins_with_what_they_induce_μB": {"Ag": 0.67}, "chief_couplings": [{"pair": "Ag–Ag", "distance_Å": 3.8, "neighbours": 4, "J_meV": 0.1}, {"pair": "Ag–Ag", "distance_Å": 5.37, "neighbours": 8, "J_meV": 0.85}, {"pair": "Ag–Ag", "distance_Å": 6.58, "neighbours": 8, "J_meV": 1.35}, {"pair": "Ag–Ag", "distance_Å": 7.59, "neighbours": 2, "J_meV": 3.63}, {"pair": "Ag–Ag", "distance_Å": 7.59, "neighbours": 4, "J_meV": 0.04}, {"pair": "Ag–Ag", "distance_Å": 10.74, "neighbours": 8, "J_meV": -0.13}, {"pair": "Ag–Ag", "distance_Å": 10.74, "neighbours": 4, "J_meV": 0.1}, {"pair": "Ag–Ag", "distance_Å": 12.59, "neighbours": 16, "J_meV": -0.06}, {"pair": "Ag–Ag", "distance_Å": 12.59, "neighbours": 8, "J_meV": 0.0}]}, "ground_state": {"method": "r²SCAN", "program": "dft", "energy_above_hull_meV_per_atom": 44, "magnetic_order": "ferromagnetic"}, "notes_on_the_results": {"notes": ["An oxide or a halide without a gap is often a false metal, whose couplings can be far from the real crystal's.", "In this calculation it is a metal. Divalent silver is like divalent copper, for which KCuF₃ came out over four times too warm, and it has hardly been tested here.", "All of one atom's couplings add up to: Ag +23.3 meV. The model fades them out between 12 and 24 Å, and each sum is of the faded ones, though the chief couplings are given whole.", "In the model this order is stable against every small turn, so no spiral, canting or other order lies lower.", "Moments this small change their size as they turn, which the model leaves out, so the temperatures may be wrong by a factor of two or more.", "The magnons are from linear spin-wave theory without anisotropy, and the stiffness D of ħω = Dq² is 365 meV Å². That is an exchange stiffness A of 1.3 pJ/m. But the long waves depend too much on distant couplings for that to be given as a value. The higher magnons would be broadened by the electrons' spin flips. The model holds these small moments at a fixed size, so its magnons may be far off.", "The response is on a k-mesh of 512 points, with a smearing of 0.1 eV.", "A metal's distant couplings converge slowly. In our test on 142 metals of up to 16 atoms, by the force theorem, a k-mesh 1.5 times as fine, with the couplings faded out by 36 Å, changed the mean-field temperature by a median 1%. It changed those stiffnesses and magnon speeds that we would give as values by a median 3%, and one in ten by over 14%, and it reversed the order's stability against small turns in 9 of the metals.", "The remaining notes are on the crystal's structure and ground state.", "The ground state's Fermi level lies about 0.4 eV below a gap of about 0.8 eV, with 2 holes between them for every 20 atoms."]}, "run_times": {"this_property": ["r²SCAN single point (20 atoms, 4×4×4 k-mesh, spin-polarised, light settings): 6 s on 4 vCPUs (AMD EPYC).", "r²SCAN single point with exchange couplings (20 atoms, 8×8×8 k-mesh, spin-polarised): 3.9 min on 8 vCPUs (Intel Xeon).", "UppASD, classical Heisenberg Monte Carlo temperature scan with the model's ground state and spin waves (3 spins and 1,149 couplings per cell, supercells of some thousands of spins): 3.2 min on 2 vCPUs (AMD EPYC).", "Together these used 38 vCPU-minutes."]}}